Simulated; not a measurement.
{"formula": "NaNbO2F2", "space_group": "P2_1/c", "property": "Seebeck coefficient against doping and temperature", "of": {"carriers": "holes"}, "method": {"name": "Boltzmann equation at a constant relaxation time, on HSE06's bands with spin–orbit coupling, as our own script fitted them to its levels and r²SCAN's", "program": "The DFT code and BoltzTraP2 26.3.1", "known_error": "In our only tests with gaps over 1 eV in r²SCAN, on three oxides and TiCoSb, whose gaps reach 2.2 eV, it fell short of all 14 measured coefficients, typically by a third."}, "notes": ["BoltzTraP2 interpolated the bands from 244 k-points that symmetry leaves distinct, and misses further points near the edges by about 1 meV.", "Each mass is that of one parabolic band with as many holes and the same conductivity or Seebeck coefficient.", "While one sign of carrier conducts, the coefficient depends on how the relaxation time changes with energy, and not on its length. The second set of values has scattering in proportion to the density of states, which in doped crystals missed measurements by more, nearly always falling short, and sometimes had the wrong sign.", "Doping only moves the Fermi level in the static crystal's bands, which is crude at 10²¹ per cm³. Phonon drag and polarons are left out, and whether the crystal can be so doped or so heated isn't calculated.", "The remaining notes are on the crystal's structure and ground state.", "In a wide-gap oxide of Ti, V, Nb, Ta, Mo or W, the gap in r²SCAN is typically 0 to 15% below the measured edge of absorption, by our tests."], "caution": "Some of these results are doubtful; see the notes after them.", "values": {"net_doping_per_cm3": [1e+18, 1e+19, 1e+20, 1e+21], "seebeck_coefficient_microvolt_per_K": {"300 K": [783, 585, 386, 187], "600 K": [818, 620, 421, 220], "900 K": [847, 648, 450, 251]}, "seebeck_coefficient_with_scattering_by_density_of_states_microvolt_per_K": {"300 K": [767, 568, 370, 170], "600 K": [811, 613, 414, 214], "900 K": [855, 657, 458, 262]}, "seebeck_coefficient_by_axis_microvolt_per_K": {"best conducting": {"300 K": [805, 606, 408, 208], "600 K": [835, 636, 438, 236], "900 K": [862, 664, 465, 266]}, "second": {"300 K": [758, 560, 361, 159], "600 K": [790, 592, 393, 191], "900 K": [815, 617, 418, 218]}, "third": {"300 K": [794, 596, 399, 213], "600 K": [851, 652, 454, 254], "900 K": [864, 666, 467, 266]}}, "conductivity_over_relaxation_time_1e18_per_ohm_m_s": {"300 K": [0.0043, 0.043, 0.43, 4.2], "600 K": [0.0034, 0.034, 0.34, 3.3], "900 K": [0.0028, 0.028, 0.28, 2.7]}, "conductivity_over_relaxation_time_by_axis_1e18_per_ohm_m_s": {"best conducting": {"300 K": [0.0068, 0.068, 0.69, 7.2], "600 K": [0.0064, 0.064, 0.64, 6.3], "900 K": [0.0056, 0.056, 0.56, 5.4]}, "second": {"300 K": [0.006, 0.06, 0.59, 5.5], "600 K": [0.0039, 0.039, 0.38, 3.5], "900 K": [0.0027, 0.027, 0.27, 2.5]}, "third": {"300 K": [8.4e-05, 0.00084, 0.0083, 0.082], "600 K": [8.3e-05, 0.00083, 0.0083, 0.083], "900 K": [7.7e-05, 0.00077, 0.0076, 0.076]}}, "fermi_level_below_the_valence_band_top_eV": {"300 K": [-0.18, -0.12, -0.06, 0.01], "600 K": [-0.41, -0.29, -0.17, -0.04], "900 K": [-0.64, -0.47, -0.29, -0.1]}, "conductivity_mass_in_electron_masses": {"300 K": [6.6, 6.6, 6.6, 6.6], "600 K": [8.2, 8.2, 8.2, 8.6], "900 K": [10, 10, 10, 11]}, "seebeck_mass_in_electron_masses": {"300 K": [9.4, 9.4, 9.3, 8.6], "600 K": [6.2, 6.2, 6.1, 5.7], "900 K": [5.1, 5.1, 5.1, 4.9]}, "highest_power_factor_over_relaxation_time_1e10_W_per_m_K2_s": {"300 K": 15, "600 K": 16, "900 K": 17}, "doping_at_that_power_factor_per_cm3": {"300 K": 1e+21, "600 K": 1e+21, "900 K": 1e+21}, "seebeck_coefficient_at_that_power_factor_microvolt_per_K": {"300 K": 187, "600 K": 220, "900 K": 251}, "gap_of_these_bands_eV": 4.98}, "structure": {"cell": {"a": 7.939, "b": 5.383, "c": 7.599, "beta": 101.64}, "sites": [["Na", "4e", 0.1444, 0.2239, 0.3748], ["Nb", "4e", 0.3447, 0.7309, 0.1789], ["O", "4e", 0.3224, 0.648, 0.9435], ["O", "4e", 0.4549, 0.0671, 0.7906], ["F", "4e", 0.1198, 0.5576, 0.1886], ["F", "4e", 0.1903, 0.0267, 0.1176]], "relaxed_in": "r²SCAN", "starting_structure": "a calculated one from the Materials Project"}, "ground_state": {"method": "r²SCAN", "program": "dft", "energy_above_hull_meV_per_atom": 0, "magnetic_order": "none"}, "notes_on_the_results": {"notes": ["The holes are so heavy that they may hop rather than move in bands, which the calculation assumes.", "The bands are r²SCAN's, corrected by a fit to HSE06's own levels at 36 k-points. Near the edges the fit misses a point that is left out of it by about 2 meV, on average.", "The bands have a gap of 4.98 eV, against a gap of 3.90 eV in r²SCAN with spin–orbit coupling.", "Within 0.3 eV of their top, the valence bands have maxima at the zone-boundary point k = (0.5, 0.5, 0) (one valley, shared by 2 bands) and at the zone-boundary point k = (0.5, 0.5, −0.5) (one valley, shared by 2 bands, 0.25 eV lower). Here k is in the reciprocal axes of the conventional cell. Valleys with a barrier of under 15 meV between them count as one.", "The values without an axis are for grains of all orientations side by side. In so low a symmetry the axes are the conductivity's principal ones, which are found anew at each doping and temperature. It can conduct under 5% as well along the third as it does at best, so the coefficient there is of little use.", "The highest power factor is sought among the dopings of 10¹⁷ to 10²¹ per cm³ that give the coefficient the carriers' own sign, and leave the Fermi level within 0.5 eV of the gap. At 300, 600 and 900 K it is still rising at one of those limits."]}, "run_times": {"this_property": ["r²SCAN+SOC single point with band energies, 7 runs (24 atoms, 32 k-points): from 10 s (bands at 6 k-points) to 74 s (bands at 76 k-points) on 16 vCPUs, summing to 3.3 min.", "Gaussian-process model of a hybrid's correction to the bands, 3 runs: 2 to 3 s each on 4 vCPUs (AMD EPYC), summing to 7 s.", "HSE06+SOC single point with band energies, 3 runs (24 atoms, 12 k-points, light settings): from 79 s (bands at 12 k-points) to 2.1 min (bands at 9 k-points) on 32 vCPUs, summing to 4.8 min.", "BoltzTraP2, band interpolation and Boltzmann transport (24 atoms, 17 bands, 244 irreducible k-points): 7 s on 4 vCPUs (AMD EPYC).", "BoltzTraP2, band interpolation and search for valleys (24 atoms, 17 bands, 244 irreducible k-points): 4 s on 4 vCPUs (AMD EPYC).", "Together these used 3.5 vCPU-hours."]}}